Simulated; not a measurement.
{"formula": "C8H11BO4", "space_group": "P-1", "property": "effective masses", "method": {"name": "r²SCAN+rVV10 without spin–orbit coupling or phonons, as the bare bands' conductivity masses, averaged over each edge's carriers at 300 K", "program": "The DFT code and BoltzTraP2 26.3.1"}, "notes": ["A carrier's mass is the harmonic mean over directions.", "The distance to the next band is the least at one k-point, among the states within 0.1 eV of the edge.", "Coordinates of k are in the reciprocal axes of the conventional cell.", "The remaining notes are on the crystal's structure and ground state.", "In a crystal of molecules, the gap in r²SCAN+rVV10 was typically 35 to 45% narrower than by G₀W₀ in our tests."], "structure": {"cell": {"a": 6.865, "b": 7.718, "c": 7.879, "alpha": 95.98, "beta": 93.64, "gamma": 95.6}, "sites": [["C", "2i", 0.0113, 0.3324, 0.3313], ["C", "2i", 0.0618, 0.6266, 0.8271], ["C", "2i", 0.1181, 0.772, 0.5796], ["C", "2i", 0.1767, 0.9071, 0.3255], ["C", "2i", 0.2504, 0.6825, 0.8988], ["C", "2i", 0.3076, 0.8309, 0.6469], ["C", "2i", 0.3599, 0.2055, 0.9845], ["C", "2i", 0.3736, 0.7856, 0.8064], ["H", "2i", 0.0368, 0.4538, 0.1042], ["H", "2i", 0.0933, 0.9222, 0.207], ["H", "2i", 0.2261, 0.0361, 0.3928], ["H", "2i", 0.2097, 0.2967, 0.6089], ["H", "2i", 0.2091, 0.1446, 0.967], ["H", "2i", 0.3015, 0.8345, 0.2974], ["H", "2i", 0.2985, 0.6463, 0.0226], ["H", "2i", 0.3616, 0.3478, 0.9963], ["H", "2i", 0.4091, 0.9082, 0.5784], ["H", "2i", 0.4403, 0.16, 0.8761], ["H", "2i", 0.4657, 0.5492, 0.3539], ["B", "2i", 0.2255, 0.4032, 0.3975], ["O", "2i", 0.0464, 0.8102, 0.4238], ["O", "2i", 0.3089, 0.3605, 0.5502], ["O", "2i", 0.3335, 0.5075, 0.302], ["O", "2i", 0.4398, 0.1503, 0.1391]], "relaxed_in": "r²SCAN+rVV10", "starting_structure": "a measured one from the Crystallography Open Database"}, "values": {"electron_mass_mₑ": 3.6, "electron_masses_by_direction_mₑ": {"at 16° from [111]": 1.9, "at 3° from [10−1]": 4.0, "at 17° from b": 14}, "electron_density_of_states_mass_mₑ": 5.4, "effective_density_of_conduction_states_at_300_K_per_cm3": 3.2e+20, "conduction_bottom_at": "near k = (−0.06, 0.22, 0.37)", "distance_to_the_next_conduction_band_eV": 0.19, "hole_mass_mₑ": 5.1, "hole_masses_by_direction_mₑ": {"at 20° from the normal to the bc plane": 2.6, "at 20° from [1−1−1]": 7.6, "at 21° from [01−1]": 15}, "hole_density_of_states_mass_mₑ": 7.4, "effective_density_of_valence_states_at_300_K_per_cm3": 5e+20, "valence_top_at": "near k = (−0.06, 0.22, 0.37)", "distance_to_the_next_valence_band_eV": 0.01}, "ground_state": {"method": "r²SCAN+rVV10", "program": "dft", "energy_above_hull_meV_per_atom": 208, "magnetic_order": "none"}, "notes_on_the_results": {"notes": ["The remaining notes are on the crystal's structure and ground state.", "Its volume ends 6% smaller than in the measured structure from which it began. The calculation leaves out thermal and zero-point expansion."], "on_the_method": {"known_error": "We have no test on crystals of molecules or on bands as narrow as its electrons' and holes', whose masses depend strongly on the functional, and whose real carriers often hop as small polarons."}}, "run_times": {"this_property": ["r²SCAN+rVV10 single point with band energies, 6 runs (48 atoms, 24 k-points): from 5 s (bands at 2 k-points) to 43 s (bands at 320 k-points) on 16 vCPUs, summing to 2.7 min.", "BoltzTraP2, band interpolation and Boltzmann transport (48 atoms, 5 bands, 583 irreducible k-points): 6 s on 4 vCPUs (Intel Xeon).", "Together these used 43 vCPU-minutes."]}}